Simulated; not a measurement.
{"formula": "SrIrAl6", "space_group": "P4/mmm", "property": "relaxed structure and formation energy", "method": {"name": "r²SCAN", "program": "dft", "known_error": "On alloys and other crystals with few anions or none in our tests, it missed measured formation enthalpies by 0.05 eV per atom and volumes by 1.5% on average. Its competing phases and elements may have used any of our builds. Put on one zero, their energies agreed within 0.13 meV per atom in nine of ten, but about one magnetic run in fifty ended in another state."}, "notes": ["A learned potential took the relaxation's first steps, and DFT finished it. No distortion of lower symmetry was looked for, except any that an order of spins or orbitals brings, so the crystal may be unstable against one.", "The values with spin–orbit coupling rest on a further run, with no atom moved. All the others leave it out.", "The hull is built from a list of measured and predicted phases of these elements, in the same method. Most of those were relaxed by a learned potential and then loosely by DFT, which in a few left the potential's cell as it was.", "In our tests the cohesive energies of 22 transition metals missed by 0.4 eV per atom on average, and a compound carries its elements' errors in proportion.", "The states at the Fermi level are averaged over about 0.1 eV.", "A label such as Al1 counts that element's sites, in the structure's order.", "The formation energy is relative to fcc Sr (ferromagnetic in r²SCAN, unlike the real metal; the moments lower that metal by about 8 meV per Sr atom), fcc Ir and fcc Al.", "Our list of phases has no other structure of this formula, so none was compared."], "values": {"formation_energy_eV_per_atom": -0.475, "energy_above_hull_meV_per_atom": 42, "cohesive_energy_eV_per_atom": 4.28, "band_gap_eV": 0.0, "states_at_fermi_level_per_eV_per_atom": 0.32, "unenhanced_sommerfeld_coefficient_mJ_per_K2_per_mol_of_atoms": 0.76, "density_g_per_cm3": 4.62, "volume_Å3_per_atom": 19.83, "magnetic_order": "none", "formation_energy_with_spin_orbit_eV_per_atom": -0.47, "band_gap_with_spin_orbit_eV": 0.0, "states_at_fermi_level_with_spin_orbit_per_eV_per_atom": 0.33, "dimensions_of_bonding": 3, "is_polar": false, "nearest_neighbours_Å": {"Ir–Al": 2.54, "Al–Al": 2.58, "Sr–Al": 3.3}, "neighbours": {"Sr": "16 Al (8 at 3.30 and 8 at 3.64 Å)", "Ir": "8 Al at 2.54 Å [cube]", "Al1": "5 Al (1 at 2.58 and 4 at 2.71 Å) and 4 Sr at 3.30 Å", "Al2": "2 Ir at 2.54 Å, 7 Al (2 at 2.71, 1 at 2.73 and 4 at 3.04 Å) and 2 Sr at 3.64 Å"}, "lowest_mixture_of_other_formulas": [{"formula": "SrIr2Al9", "space_group": "P6/mmm", "share_of_atoms": 0.577, "formation_energy_eV_per_atom": -0.595, "structure_is_by_analogy": true}, {"formula": "SrAl4", "space_group": "I4/mmm", "share_of_atoms": 0.288, "formation_energy_eV_per_atom": -0.26, "structure_is_from": "the Materials Project"}, {"formula": "Sr2Ir3Al9", "space_group": "Cmcm", "share_of_atoms": 0.135, "formation_energy_eV_per_atom": -0.737, "structure_is_by_analogy": true}], "energy_above_that_mixture_meV_per_atom": 42}, "structure": {"cell": {"a": 4.295, "c": 8.602}, "sites": [["Sr", "1a", 0, 0, 0], ["Ir", "1b", 0, 0, 0.5], ["Al", "2h", 0.5, 0.5, 0.1498], ["Al", "4i", 0, 0.5, 0.3416]], "relaxed_in": "r²SCAN", "before_relaxation": {"source": "a calculated one from the Alexandria database", "space_group": "P4/mmm", "cell": {"a": 4.313, "c": 8.622}, "sites": [["Sr", "1a", 0, 0, 0], ["Ir", "1b", 0, 0, 0.5], ["Al", "2h", 0.5, 0.5, 0.1491], ["Al", "4i", 0, 0.5, 0.3401]]}}, "notes_on_the_results": {"notes": ["No moments survive from a start with parallel spins."]}, "run_times": {"relaxation_and_ground_state": ["The learned potential PET-MAD, first guess at the structure, which DFT may not use (8 atoms): 9 s on 4 vCPUs (Intel Xeon).", "r²SCAN single point, 4 runs (8 atoms): from 5 s (192 k-points, light settings) to 9 s (512 k-points) on 4 vCPUs (AMD EPYC), summing to 29 s.", "r²SCAN relaxation (8 atoms, 216 k-points, 5 steps): 12 s on 4 vCPUs (AMD EPYC).", "r²SCAN relaxation (8 atoms, 512 k-points, 5 steps): 7 s on 16 vCPUs (AMD EPYC).", "r²SCAN single point with band energies (8 atoms, 294 k-points, bands at 148 k-points): 11 s on 4 vCPUs (AMD EPYC).", "r²SCAN single point with density of states (8 atoms, 128 k-points, 1,024-point k-mesh for the density of states): 13 s on 4 vCPUs (AMD EPYC).", "r²SCAN+SOC single point with density of states (8 atoms, 128 k-points, 1,024-point k-mesh for the density of states): 16 s on 16 vCPUs (AMD EPYC).", "Together these used 11 vCPU-minutes."]}}